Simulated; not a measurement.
{"formula": "Y3Mg3Au2Ga", "space_group": "P-62m", "property": "plasma frequency and Fermi velocity", "method": {"name": "r²SCAN", "program": "The DFT code and BoltzTraP2 26.3.1", "known_error": "In our tests on 28 metals, its plasma frequencies missed the measured ones by 13% in the median and were mostly too high, most of all in the magnets Fe and FeSn, at 1.7 and 2.6 times the measured."}, "notes": ["BoltzTraP2 interpolated the bands from 561 irreducible k-points. The sums over the Fermi surface are at 300 K, without spin–orbit coupling. The plasma frequency is Drude's, unscreened. All electrons are taken to have one mean free path λ, which isn't calculated. Correlations that make electrons heavier are left out."], "structure": {"cell": {"a": 7.582, "c": 4.1}, "sites": [["Y", "3f", 0.413, 0, 0], ["Mg", "3g", 0.7551, 0, 0.5], ["Au", "2d", "1/3", "2/3", 0.5], ["Ga", "1a", 0, 0, 0]], "relaxed_in": "r²SCAN", "starting_structure": "a calculated one from the Open Quantum Materials Database"}, "values": {"plasma_frequency_eV": 3.63, "rms_fermi_velocity_1e5_m_per_s": 4.23, "resistivity_times_mean_free_path_1e-16_ohm_m2": 17.5, "lowest_plasma_frequency_eV": 2.63, "highest_plasma_frequency_eV": 5.08, "resistivity_times_mean_free_path_along_best_axis_1e-16_ohm_m2": 9.87, "resistivity_times_mean_free_path_along_worst_axis_1e-16_ohm_m2": 28.4}, "ground_state": {"method": "r²SCAN", "program": "dft", "energy_above_hull_meV_per_atom": 46, "magnetic_order": "none"}, "notes_on_the_results": {"notes": ["The plasma frequency is 2.63 eV in the ab plane and 5.08 along c, with a root mean square of 3.63. On their own k-mesh, these sums have 0.64 states per eV and atom at the Fermi level.", "The resistivity times λ is 28.4 × 10⁻¹⁶ Ω m² in the ab plane and 9.87 along c, with a harmonic mean of 17.5."]}, "run_times": {"this_property": ["r²SCAN single point with band energies (9 atoms, 270 k-points, bands at 42 k-points): 20 s on 4 vCPUs (AMD EPYC).", "r²SCAN single point with band energies, 6 runs (9 atoms, 270 k-points): from 12 s (bands at 108 k-points) to 30 s (bands at 561 k-points) on 16 vCPUs (AMD EPYC), summing to 2.0 min.", "BoltzTraP2, band interpolation and Boltzmann transport, 4 runs (9 atoms, 6 bands): from 3 s (42 irreducible k-points) to 6 s (561 irreducible k-points) on 4 vCPUs (AMD EPYC), summing to 16 s.", "Together these used 35 vCPU-minutes."]}}